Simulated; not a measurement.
{"formula": "RbBa2P5O15", "space_group": "Pc", "property": "relaxed structure and ground state", "method": {"name": "vdW-DF-cx", "program": "VASP 6.6.1", "in_general": "The crystal is relaxed with density functional theory in VASP, a plane-wave PAW code, using vdW-DF-cx, a nonlocal van der Waals functional, with spin. DFT starts from a learned potential's guess (PET-MAD or PET-OMat) where that lies near the starting structure, and from the starting structure too where the guess goes far. A few collinear magnetic orders are tried wherever a moment survives, and the relaxation keeps the starting symmetry unless such an order lowers it. All this is at 0 K, for perfectly ordered crystals, without zero-point energy, spin–orbit coupling or a Hubbard U. VASP gives the energies, forces and stresses, and our own optimiser moves the atoms and the cell, with the stress corrected for the finite cutoff."}, "structure": {"cell": {"a": 8.702, "b": 7.31, "c": 13.894, "beta": 128.55}, "sites": [["Rb", "2a", 0.0003, 0.1384, 0.0018], ["Ba", "2a", 0.1833, 0.3402, 0.3797], ["Ba", "2a", 0.5916, 0.3712, 0.2903], ["P", "2a", 0.0917, 0.3959, 0.6071], ["P", "2a", 0.3925, 0.1599, 0.9857], ["P", "2a", 0.4181, 0.1533, 0.7843], ["P", "2a", 0.7594, 0.347, 0.6184], ["P", "2a", 0.8072, 0.0495, 0.1882], ["O", "2a", 0.1977, 0.4513, 0.1992], ["O", "2a", 0.238, 0.227, 0.6442], ["O", "2a", 0.296, 0.0133, 0.4805], ["O", "2a", 0.3257, 0.2157, 0.852], ["O", "2a", 0.3619, 0.3275, 0.0357], ["O", "2a", 0.4245, 0.05, 0.278], ["O", "2a", 0.5749, 0.3597, 0.4874], ["O", "2a", 0.5944, 0.2691, 0.8318], ["O", "2a", 0.6232, 0.1252, 0.0548], ["O", "2a", 0.7572, 0.1652, 0.683], ["O", "2a", 0.8111, 0.1252, 0.2903], ["O", "2a", 0.8187, 0.5005, 0.7067], ["O", "2a", 0.936, 0.2943, 0.6143], ["O", "2a", 0.9837, 0.0815, 0.1955], ["O", "2a", 0.9924, 0.4399, 0.4745]], "relaxed_in": "vdW-DF-cx", "starting_structure": "a measured one from the Crystallography Open Database", "before_relaxation": {"space_group": "Pc", "cell": {"a": 8.681, "b": 7.312, "c": 13.837, "beta": 128.5}, "sites": [["Rb", "2a", 0, 0.1419, 0], ["Ba", "2a", 0.1846, 0.3415, 0.3802], ["Ba", "2a", 0.5922, 0.3731, 0.2901], ["P", "2a", 0.092, 0.395, 0.6084], ["P", "2a", 0.3895, 0.158, 0.984], ["P", "2a", 0.4145, 0.1497, 0.7819], ["P", "2a", 0.761, 0.3446, 0.6209], ["P", "2a", 0.8058, 0.0506, 0.1867], ["O", "2a", 0.1997, 0.4541, 0.1991], ["O", "2a", 0.2359, 0.2261, 0.6442], ["O", "2a", 0.291, 0.0118, 0.4781], ["O", "2a", 0.3274, 0.2117, 0.851], ["O", "2a", 0.3575, 0.3255, 0.0327], ["O", "2a", 0.4195, 0.0506, 0.2748], ["O", "2a", 0.5796, 0.3578, 0.4915], ["O", "2a", 0.5911, 0.2612, 0.8286], ["O", "2a", 0.6195, 0.1222, 0.0555], ["O", "2a", 0.7635, 0.1626, 0.6838], ["O", "2a", 0.8168, 0.1234, 0.2912], ["O", "2a", 0.8184, 0.4955, 0.7093], ["O", "2a", 0.9381, 0.2991, 0.6175], ["O", "2a", 0.9764, 0.0848, 0.1891], ["O", "2a", 0.9928, 0.4389, 0.4768]]}}, "values": {"volume_Å3_per_atom": 15.03, "density_g_per_cm3": 3.63, "formation_energy_eV_per_atom": -2.541, "band_gap_eV": 5.4, "least_direct_gap_eV": 5.44, "magnetic_order": "none"}, "measured": ["Measured at 173 K: a = 8.681 Å, b = 7.312 Å, c = 13.837 Å and β = 128.50° (Zhao et al., Journal of the American Chemical Society, 2014; COD 4121993). The relaxed volume is 0.6% larger. In the measured cell, the relaxed fractional coordinates put every atom within 0.07 Å of its measured place."], "notes_on_the_results": {"notes": ["Relaxed RbBa₂P₅O₁₅: space group Pc, 46 atoms in the primitive cell, 15.03 Å³ per atom, 3.63 g/cm³", "Neighbours: Rb has 10 O at 2.81 to 3.53 Å [2 more O at 3.72 to 3.79 Å]. Ba1 and Ba2 have 8 O at 2.62 to 3.08 Å [more O from 3.50 Å]. P1, P2, P3, P4 and P5 have 4 O at 1.49 to 1.65 Å. O1, O5 and O15 have 1 P at 1.50 to 1.51 Å, 2 Ba at 2.71 to 2.97 Å and 1 Rb at 3.10 to 3.19 Å. O2 and O10 have 2 P at 1.61 to 1.65 Å (127 to 137° apart) and 1 Rb at 3.20 to 3.53 Å. O3 and O6 have 1 P at 1.49 to 1.50 Å, 1 Ba at 2.63 to 2.71 Å and 1 Rb at 2.98 to 3.33 Å. O4, O9 and O13 have 2 P at 1.60 to 1.64 Å (130 to 139° apart). O7 and O12 have 1 P at 1.50 Å and 2 Ba at 2.74 to 3.00 Å. O8 and O14 have 1 P at 1.49 to 1.50 Å, 1 Ba at 2.69 to 2.76 Å and 1 Rb at 2.81 to 2.93 Å. O11 has 1 P at 1.50 Å, 2 Ba at 2.62 and 3.08 Å and 1 Rb at 3.00 Å. The shortest Ba–P distance is 3.38 Å and Rb–P 3.56 Å.", "Formation energy: −2.541 eV per atom, from bcc Rb (space group Im-3m), bcc Ba (space group Im-3m), black P (space group Cmce; measured enthalpies usually start from red P or else from white P, which lies higher) and O₂ molecules.", "Magnetism: no moments survive from a start with parallel spins.", "Band gap (vdW-DF-cx): 5.40 eV, indirect, from the zone-boundary point k = (0.5, 0.5, 0) to Γ. The least direct gap is 5.44 eV, at Γ. Here k is in the reciprocal axes of the conventional cell."]}, "run_times": {"this_calculation": ["The learned potential PET-MAD, first guess at the structure, which DFT may not use (46 atoms): 21 s on 4 vCPUs (AMD EPYC).", "VASP, vdW-DF-cx single point, 2 runs (46 atoms): 4.5 min (8 k-points, spin-polarised, light settings) and 6.2 min (36 k-points) on 32 vCPUs (AMD EPYC).", "The learned potential PET-OMat, finite-difference Hessian to precondition DFT's relaxation (46 atoms): 21 s on 4 vCPUs (AMD EPYC).", "VASP, vdW-DF-cx relaxation (46 atoms, 8 k-points, 4 steps): 10 min on 32 vCPUs (AMD EPYC).", "VASP, vdW-DF-cx single point with band energies (46 atoms, 18 k-points, bands at 81 k-points): 23 min on 32 vCPUs (Intel Xeon).", "Together these used 23 vCPU-hours."]}}